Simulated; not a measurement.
{"series": "Binding of C₃H₅O₃⁻, to give M(III) with 1 × L-lactate, at a net charge of +2", "what_changes": "the element M", "about": "These values are gathered from the members' own records, and the series may have further members that aren't given here. A pair of members is compared in the methods that have both. The methods disagree on it if two put it in opposite orders, each by more than any stated margin, and it's otherwise too close to tell if one is within that margin. Signs are counted likewise. A percentage is null where the mean size is within the margin. Agreement between methods doesn't show that they're right.", "quantities": [{"quantity": "log₁₀ K of binding, with 12 outer waters", "methods_and_checks": ["Single points in def2-TZVPD and SMD water, with any CCSD(T) in a local approximation (DLPNO) and near its basis limit, on B3LYP-D4's structures and vibrations of the lowest forms that a learned potential proposed, at 25 °C. Any CCSD(T) has ωB97M-V's outer waters. All methods share their arrangements, which scatter by about 6 kJ/mol a solute, so small differences between members may be chance. Against 553 binding constants that were measured, or follow from measured constants, ωB97M-V's values with 12 outer waters were 2.5 powers of ten off on average (50% of their mean size), with a mean error of +1.8. The other methods' average misses were: PBE0-D3(BJ) 3.3, r²SCAN-D4 2.9, CCSD(T) 2.5 (on 131). Between like-charged cases that differ only in the ion or the ligand, the 2741 changes were off by 67% of their measured mean size, and 92% of the 1754 of a power of ten or more had the right sign. Within one oxidation state, the 2708 changes were off by 67% of their measured mean size, and 92% of the 1736 of a power of ten or more had the right sign. The check of ωB97M-V, whose marks were 2 powers of ten, 50% and 85%, was missed."], "members": [{"member": "Al", "note": "[Al(H₂O)₆]³⁺ + C₃H₅O₃⁻ ⇌ [Al(C₃H₅O₃)(H₂O)₄]²⁺ + 2 H₂O.", "ωB97M-V": 5.8, "PBE0-D3(BJ)": 6.6, "r²SCAN-D4": 6.0, "CCSD(T)": 6.6}, {"member": "Fe", "note": "[Fe(H₂O)₆]³⁺ + C₃H₅O₃⁻ ⇌ [Fe(C₃H₅O₃)(H₂O)₄]²⁺ + 2 H₂O.", "ωB97M-V": 2.4, "PBE0-D3(BJ)": 3.7, "r²SCAN-D4": 4.4}, {"member": "Ga", "note": "[Ga(H₂O)₆]³⁺ + C₃H₅O₃⁻ ⇌ [Ga(C₃H₅O₃)(H₂O)₄]²⁺ + 2 H₂O.", "ωB97M-V": 6.7, "PBE0-D3(BJ)": 8.1, "r²SCAN-D4": 7.2, "CCSD(T)": 8.7}, {"member": "Ru", "note": "[Ru(H₂O)₆]³⁺ + C₃H₅O₃⁻ ⇌ [Ru(C₃H₅O₃)(H₂O)₄]²⁺ + 2 H₂O. Its record lists a doubt.", "ωB97M-V": 6.3, "PBE0-D3(BJ)": 7.4, "r²SCAN-D4": 6.9}, {"member": "In", "note": "[In(H₂O)₆]³⁺ + C₃H₅O₃⁻ ⇌ [In(C₃H₅O₃)(H₂O)₄]²⁺ + 2 H₂O.", "ωB97M-V": 4.9, "PBE0-D3(BJ)": 5.9, "r²SCAN-D4": 4.8, "CCSD(T)": 6.6}, {"member": "Ce", "note": "[Ce(H₂O)₈]³⁺ + C₃H₅O₃⁻ ⇌ [Ce(C₃H₅O₃)(H₂O)₇]²⁺ + H₂O.", "ωB97M-V": 3.7, "PBE0-D3(BJ)": 2.2, "r²SCAN-D4": 3.1}], "agreement": {"margin": 0.5, "all methods": {"on_each_member's_sign": {"agree": 6, "disagree": 0}, "on_each_pair's_order": {"agree": 10, "disagree": 1, "too_close_to_tell": 4}}, "PBE0-D3(BJ) against ωB97M-V": {"on_each_member's_sign": {"agree": 6, "disagree": 0}, "on_each_pair's_order": {"agree": 12, "disagree": 1, "too_close_to_tell": 2}, "mean_difference": 0.683, "mean_absolute_difference_as_percent_of_the_mean_size": 23.8, "mean_absolute_difference_in_changes_between_members_as_percent_of_their_mean_size": 53.3}, "r²SCAN-D4 against ωB97M-V": {"on_each_member's_sign": {"agree": 6, "disagree": 0}, "on_each_pair's_order": {"agree": 11, "disagree": 1, "too_close_to_tell": 3}, "mean_difference": 0.433, "mean_absolute_difference_as_percent_of_the_mean_size": 13.4, "mean_absolute_difference_in_changes_between_members_as_percent_of_their_mean_size": 51.0}, "CCSD(T) against ωB97M-V": {"on_each_member's_sign": {"agree": 3, "disagree": 0}, "on_each_pair's_order": {"agree": 2, "disagree": 0, "too_close_to_tell": 1}, "mean_difference": 1.5, "mean_absolute_difference_as_percent_of_the_mean_size": 25.9, "mean_absolute_difference_in_changes_between_members_as_percent_of_their_mean_size": 66.7}}}, {"quantity": "log₁₀ K of binding, with no outer waters", "methods_and_checks": ["Single points in def2-TZVPD and SMD water, with any CCSD(T) in a local approximation (DLPNO) and near its basis limit, on B3LYP-D4's structures and vibrations of the lowest forms that a learned potential proposed, at 25 °C. Each species' form was chosen by ωB97M-V, allowing for outer waters, and so needn't be its lowest without them, or in another method. Against 553 binding constants that were measured, or follow from measured constants, ωB97M-V's values with no outer waters were 9.3 powers of ten off on average (185% of their mean size), with a mean error of +9.3. The other methods' average misses were: PBE0-D3(BJ) 10.0, r²SCAN-D4 10.1, LC-ωPBE-D3(BJ) 10.4, CCSD(T) 9.1 (on 188). Between like-charged cases that differ only in the ion or the ligand, the 2741 changes were off by 121% of their measured mean size, and 93% of the 1754 of a power of ten or more had the right sign. Within one oxidation state, the 2708 changes were off by 120% of their measured mean size, and 93% of the 1736 of a power of ten or more had the right sign. The check of ωB97M-V, whose marks were 2 powers of ten, 50% and 85%, was missed."], "members": [{"member": "Al", "note": "[Al(H₂O)₆]³⁺ + C₃H₅O₃⁻ ⇌ [Al(C₃H₅O₃)(H₂O)₄]²⁺ + 2 H₂O.", "ωB97M-V": 12.4, "PBE0-D3(BJ)": 12.4, "r²SCAN-D4": 11.7, "LC-ωPBE-D3(BJ)": 13.1, "CCSD(T)": 13.3}, {"member": "Fe", "note": "[Fe(H₂O)₆]³⁺ + C₃H₅O₃⁻ ⇌ [Fe(C₃H₅O₃)(H₂O)₄]²⁺ + 2 H₂O.", "ωB97M-V": 15.0, "PBE0-D3(BJ)": 15.6, "r²SCAN-D4": 17.0, "LC-ωPBE-D3(BJ)": 16.1}, {"member": "Ga", "note": "[Ga(H₂O)₆]³⁺ + C₃H₅O₃⁻ ⇌ [Ga(C₃H₅O₃)(H₂O)₄]²⁺ + 2 H₂O.", "ωB97M-V": 12.9, "PBE0-D3(BJ)": 12.8, "r²SCAN-D4": 12.4, "LC-ωPBE-D3(BJ)": 13.5, "CCSD(T)": 14.9}, {"member": "Ru", "note": "[Ru(H₂O)₆]³⁺ + C₃H₅O₃⁻ ⇌ [Ru(C₃H₅O₃)(H₂O)₄]²⁺ + 2 H₂O. Its record lists a doubt.", "ωB97M-V": 14.4, "PBE0-D3(BJ)": 14.9, "r²SCAN-D4": 15.2, "LC-ωPBE-D3(BJ)": 14.8}, {"member": "In", "note": "[In(H₂O)₆]³⁺ + C₃H₅O₃⁻ ⇌ [In(C₃H₅O₃)(H₂O)₄]²⁺ + 2 H₂O.", "ωB97M-V": 9.7, "PBE0-D3(BJ)": 9.8, "r²SCAN-D4": 9.4, "LC-ωPBE-D3(BJ)": 10.3, "CCSD(T)": 11.5}, {"member": "Ce", "note": "[Ce(H₂O)₈]³⁺ + C₃H₅O₃⁻ ⇌ [Ce(C₃H₅O₃)(H₂O)₇]²⁺ + H₂O.", "ωB97M-V": 7.0, "PBE0-D3(BJ)": 6.1, "r²SCAN-D4": 7.1, "LC-ωPBE-D3(BJ)": 6.3}], "agreement": {"margin": 0.5, "all methods": {"on_each_member's_sign": {"agree": 6, "disagree": 0}, "on_each_pair's_order": {"agree": 14, "disagree": 0, "too_close_to_tell": 1}}, "PBE0-D3(BJ) against ωB97M-V": {"on_each_member's_sign": {"agree": 6, "disagree": 0}, "on_each_pair's_order": {"agree": 14, "disagree": 0, "too_close_to_tell": 1}, "mean_difference": 0.0333, "mean_absolute_difference_as_percent_of_the_mean_size": 3.1, "mean_absolute_difference_in_changes_between_members_as_percent_of_their_mean_size": 17.2}, "r²SCAN-D4 against ωB97M-V": {"on_each_member's_sign": {"agree": 6, "disagree": 0}, "on_each_pair's_order": {"agree": 14, "disagree": 0, "too_close_to_tell": 1}, "mean_difference": 0.233, "mean_absolute_difference_as_percent_of_the_mean_size": 6.2, "mean_absolute_difference_in_changes_between_members_as_percent_of_their_mean_size": 32.6}, "LC-ωPBE-D3(BJ) against ωB97M-V": {"on_each_member's_sign": {"agree": 6, "disagree": 0}, "on_each_pair's_order": {"agree": 14, "disagree": 0, "too_close_to_tell": 1}, "mean_difference": 0.45, "mean_absolute_difference_as_percent_of_the_mean_size": 5.7, "mean_absolute_difference_in_changes_between_members_as_percent_of_their_mean_size": 18.1}, "CCSD(T) against ωB97M-V": {"on_each_member's_sign": {"agree": 3, "disagree": 0}, "on_each_pair's_order": {"agree": 2, "disagree": 0, "too_close_to_tell": 1}, "mean_difference": 1.57, "mean_absolute_difference_as_percent_of_the_mean_size": 13.4, "mean_absolute_difference_in_changes_between_members_as_percent_of_their_mean_size": 34.4}}}, {"quantity": "the product's shortest bond from the centre to that ligand, in Å", "methods_and_checks": ["B3LYP-D4 in C-PCM water, with no outer waters. Each species' form was chosen by ωB97M-V, allowing for outer waters, and so needn't be its lowest without them, or in another method."], "members": [{"member": "Al", "note": "In [Al(C₃H₅O₃)(H₂O)₄]²⁺.", "B3LYP-D4": 1.84}, {"member": "Fe", "note": "In [Fe(C₃H₅O₃)(H₂O)₄]²⁺.", "B3LYP-D4": 1.844}, {"member": "Ga", "note": "In [Ga(C₃H₅O₃)(H₂O)₄]²⁺.", "B3LYP-D4": 1.913}, {"member": "Ru", "note": "In [Ru(C₃H₅O₃)(H₂O)₄]²⁺.", "B3LYP-D4": 1.965}, {"member": "In", "note": "In [In(C₃H₅O₃)(H₂O)₄]²⁺.", "B3LYP-D4": 2.118}, {"member": "Ce", "note": "In [Ce(C₃H₅O₃)(H₂O)₇]²⁺.", "B3LYP-D4": 2.449}]}]}